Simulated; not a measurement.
{"formula": "Y3Cu7Zn2", "space_group": "R-3m", "property": "plasma frequency and Fermi velocity", "method": {"name": "r²SCAN", "program": "The DFT code and BoltzTraP2 26.3.1", "known_error": "In our tests on 28 metals, its plasma frequencies missed the measured ones by 13% in the median and were mostly too high, most of all in the magnets Fe and FeSn, at 1.7 and 2.6 times the measured."}, "notes": ["BoltzTraP2 interpolated the bands from 290 irreducible k-points. The sums over the Fermi surface are at 300 K, without spin–orbit coupling. The plasma frequency is Drude's, unscreened. All electrons are taken to have one mean free path λ, which isn't calculated. Correlations that make electrons heavier are left out."], "values": {"plasma_frequency_eV": 3.99, "rms_fermi_velocity_1e5_m_per_s": 4.23, "resistivity_times_mean_free_path_1e-16_ohm_m2": 13.8, "lowest_plasma_frequency_eV": 3.65, "highest_plasma_frequency_eV": 4.15, "resistivity_times_mean_free_path_along_best_axis_1e-16_ohm_m2": 12.2, "resistivity_times_mean_free_path_along_worst_axis_1e-16_ohm_m2": 18.7}, "structure": {"cell": {"a": 5.188, "c": 24.682}, "sites": [["Y", "3a", 0, 0, 0], ["Y", "6c", 0, 0, 0.1418], ["Cu", "3b", 0, 0, 0.5], ["Cu", "18h", 0.1661, 0.8339, 0.4158], ["Zn", "6c", 0, 0, 0.3323]], "relaxed_in": "r²SCAN", "starting_structure": "a calculated one from the Alexandria database"}, "ground_state": {"method": "r²SCAN", "program": "dft", "energy_above_hull_meV_per_atom": 39, "magnetic_order": "none"}, "notes_on_the_results": {"notes": ["The plasma frequency is 4.15 eV in the ab plane and 3.65 along c, with a root mean square of 3.99. On their own k-mesh, these sums have 0.54 states per eV and atom at the Fermi level.", "The resistivity times λ is 12.2 × 10⁻¹⁶ Ω m² in the ab plane and 18.7 along c, with a harmonic mean of 13.8."]}, "run_times": {"this_property": ["r²SCAN single point with band energies (12 atoms, 256 k-points, bands at 48 k-points): 30 s on 4 vCPUs (Intel Xeon).", "r²SCAN single point with band energies, 4 runs (12 atoms, 256 k-points): from 13 s (bands at 290 k-points) to 34 s (bands at 320 k-points) on 16 vCPUs (Intel Xeon), summing to 98 s.", "BoltzTraP2, band interpolation and Boltzmann transport, 3 runs (12 atoms, 7 bands): from 3 s (48 irreducible k-points) to 4 s (290 irreducible k-points) on 4 vCPUs (Intel Xeon), summing to 11 s.", "Together these used 29 vCPU-minutes."]}}